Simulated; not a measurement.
{"formula": "ErV6Sn6", "space_group": "P6/mmm", "property": "Mössbauer parameters", "of": {"nucleus": "119Sn"}, "method": {"name": "r²SCAN", "program": "our DFT code", "known_error": "In our tests its isomer shifts missed 27 measured ones by 0.12 mm/s on average, and its splittings were typically a quarter off, and too large for tin(II)."}, "notes": ["The parameters are for atoms at rest. Velocities are for the γ ray of 23.87 keV. The splitting has the sign of eQVzz, for the excited level's tabulated quadrupole moment Q of −132 mb (Stone, IAEA, INDC(NDS)-0833, 2021). A site's number counts its element's sites in the structure's order.", "The isomer shift is against CaSnO₃ or SnO₂, from the density at the nucleus by a straight line that is fitted to the measured shifts of 27 sites. How well it ranks similar crystals hasn't been tested. Any hyperfine field from the 4f moments of Er is left out.", "Spin–orbit coupling is left out, which can move the gradients at and beside Sn. In our tests it moved some heavy elements' by next to nothing, and Bi's in Bi₂Se₃ by over half.", "The remaining notes are on the crystal's structure and ground state.", "Er is calculated as trivalent, with its 4f electrons held in the core, so their moment and levels are left out. Its PAW file is pslibrary's, regenerated with an added f projector that was set by agreement with VASP.", "The ground state's values with spin–orbit coupling are our DFT code's without it, plus the changes that VASP finds in r²SCAN, since our DFT code can't add it with our PAW files that hold 4f electrons in the core."], "values": {"sites": {"Sn1": {"isomer_shift_mm_per_s": 1.69, "quadrupole_splitting_mm_per_s": 1.58, "Vzz_1e21_V_per_m2": -19.1, "asymmetry": 0, "Vzz_axis": "along c"}, "Sn2": {"isomer_shift_mm_per_s": 1.91, "quadrupole_splitting_mm_per_s": 2.14, "Vzz_1e21_V_per_m2": -25.8, "asymmetry": 0, "Vzz_axis": "along c"}, "Sn3": {"isomer_shift_mm_per_s": 1.75, "quadrupole_splitting_mm_per_s": -1.1, "Vzz_1e21_V_per_m2": 13.2, "asymmetry": 0, "Vzz_axis": "along c (along its bonds to Er and Sn)"}}, "mean_isomer_shift_mm_per_s": 1.78}, "structure": {"cell": {"a": 5.466, "c": 9.209}, "sites": [["Er", "1a", 0, 0, 0], ["V", "6i", 0.5, 0, 0.2482], ["Sn", "2c", "1/3", "2/3", 0], ["Sn", "2d", "1/3", "2/3", 0.5], ["Sn", "2e", 0, 0, 0.3281]], "relaxed_in": "r²SCAN", "starting_structure": "a calculated one from the Open Quantum Materials Database"}, "ground_state": {"method": "r²SCAN", "program": "our DFT code", "energy_above_hull_meV_per_atom": 0, "magnetic_order_without_4f_moments": "none"}, "notes_on_the_results": {"notes": ["By Löwdin's projections, Sn1's valence shell holds 1.33 s and 3.09 p electrons, of which the p orbital along the axis of Vzz holds 1.16 electrons, and the two across it 0.96 each on average; Sn2's valence shell holds 1.43 s and 2.84 p electrons, of which the p orbital along the axis of Vzz holds 1.15 electrons, and the two across it 0.84 each on average; Sn3's valence shell holds 1.41 s and 3.03 p electrons, of which the p orbital along the axis of Vzz holds 0.92 electrons, and the two across it 1.06 each on average. These counts move charge from anions to cations, so they compare only between sites with like neighbours, and to about 0.03 electron. In our tests such counts followed large changes of a gradient, but not always those of about 10%. In a few test crystals an s electron was worth about +3.6 mm/s of shift, and a p electron −0.4."]}, "run_times": {"this_property": ["Our DFT code, r²SCAN single point with electric field gradients (13 atoms, 1,008 k-points): 16 s on 16 vCPUs (AMD EPYC).", "Our DFT code, r²SCAN single point with electric field gradients (13 atoms, 486 k-points): 27 s on 4 vCPUs (AMD EPYC).", "Our DFT code, r²SCAN single point (13 atoms, 486 k-points): 33 s on 4 vCPUs (AMD EPYC).", "Together these used 8.3 vCPU-minutes."]}}